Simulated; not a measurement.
{"formula": "LiSrN", "space_group": "P4_2/mmc", "property": "surface energy and band edges", "of": {"face": "(1 0 1)", "termination": "half a plane of Li, with Sr at 0.86 Å beneath it as cut"}, "method": {"name": "r²SCAN on a slab, with HSE06 for the band edges that are marked so", "program": "dft", "known_error": "In our tests on ten faces, ionisation energies were on average 0.4 eV off in HSE06 and 0.8 in r²SCAN, and up to 1.1 and 1.7 too low (MgO), and seven faces' affinities 0.3 and 0.4 eV off on average, and up to 0.9 and 1.2; the surface energy is untested."}, "notes": ["The band edges are the crystal's own, and leave out the face's states in the gap.", "The cut leaves half of one plane on each side, and a face that ends in a whole plane can have very different values.", "The cut breaks 6.3 Sr–N (2.63 Å) and 3.2 Li–N (1.96 Å) bonds per nm², for the two new faces together.", "The slab is bare and stoichiometric. A learned potential (PET-OMat) chose its cut and starting positions, from which r²SCAN relaxed it, with its middle held. A reconstruction may have been missed."], "caution": "Some of these results are doubtful; see the notes after them.", "structure": {"cell": {"a": 3.911, "c": 7.059}, "sites": [["Li", "2a", 0, 0, 0], ["Sr", "2f", 0.5, 0.5, 0.25], ["N", "2c", 0, 0.5, 0]], "relaxed_in": "r²SCAN", "starting_structure": "a calculated one from the Materials Project", "slab": {"atoms": 84, "thickness_A": 23.9, "surface_cell": {"a": 3.91, "b": 16.14, "gamma": 90.0}}}, "values": {"surface_energy_J_per_m2": 0.8, "ionisation_energy_eV": 1.94, "electron_affinity_eV": 1.32, "ionisation_energy_hse06_eV": 2.27, "electron_affinity_hse06_eV": 1.12, "gap_at_face_eV": 0.11, "empty_surface_states_below_conduction_bottom_eV": 0.52, "tensile_surface_stress_averaged_over_directions_N_per_m": 1.5, "outer_atoms_move_out_from_slab_middle_A": {"Li": -0.41}}, "ground_state": {"method": "r²SCAN", "program": "dft", "energy_above_hull_meV_per_atom": 0, "magnetic_order": "none"}, "notes_on_the_results": {"notes": ["Those differ slightly, which adds to the error of any difference between the runs, and can by itself fail a check.", "The remaining notes are on the crystal's structure and ground state.", "At its size, the gap in r²SCAN is typically 20 to 40% too narrow, by our tests, and can be under half the real one."]}, "run_times": {"this_property": ["The learned potential PET-OMat, first guess at the structure, which DFT may not use (6 atoms): 6 s on 4 vCPUs (AMD EPYC).", "The learned potential PET-OMat, screening and relaxations of candidate slabs, 3 runs (at most 128 atoms): from 54 s (1 face) to 9.3 min (12 faces) on 16 vCPUs (AMD EPYC), summing to 12 min.", "r²SCAN single point, 14 runs: from 16 s (12 atoms, 980 k-points) to 76 s (42 atoms, 98 k-points, cell with vacuum) on 16 vCPUs (AMD EPYC), summing to 8.8 min.", "r²SCAN single point, 7 runs: from 8 s (6 atoms, 288 k-points) to 33 s (6 atoms, 1,862 k-points) on 4 vCPUs (AMD EPYC), summing to 2.1 min.", "r²SCAN relaxation in a fixed cell, 9 runs (cell with vacuum): from 18 s (24 atoms, 18 k-points, 5 steps) to 91 s (72 atoms, 12 k-points, 7 steps) on 16 vCPUs (AMD EPYC), summing to 7.0 min.", "r²SCAN single point with band energies, 3 runs (16 k-points, bands at 21 k-points, cell with vacuum): from 58 s (72 atoms) to 1.9 min (84 atoms) on 16 vCPUs (AMD EPYC), summing to 4.5 min.", "r²SCAN single point with band energies, 2 runs (6 atoms, bands at 1 k-point): 6 s (128 k-points) and 6 s (216 k-points) on 4 vCPUs (AMD EPYC).", "HSE06 single point (6 atoms, 128 k-points): 6 s on 16 vCPUs (AMD EPYC).", "HSE06 single point, 3 runs (cell with vacuum): from 94 s (60 atoms, 5 k-points) to 2.3 min (48 atoms, 10 k-points) on 16 vCPUs (AMD EPYC), summing to 5.8 min.", "r²SCAN single point, 2 runs (98 k-points, cell with vacuum): 46 s (24 atoms) and 76 s (36 atoms) on 16 vCPUs (AMD EPYC).", "HSE06 single point (24 atoms, 18 k-points, cell with vacuum): 6.1 min on 16 vCPUs (AMD EPYC).", "Together these used 13 vCPU-hours.", "These runs were for 6 cuts of its faces together."]}}